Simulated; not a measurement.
{"formula": "Ti2Pd6Pt", "space_group": "C2/m", "property": "electric field gradients and quadrupole couplings", "method": {"name": "r²SCAN", "program": "our DFT code", "known_error": "These runs use's own PAW data, which differ from the ground state's."}, "notes": ["The gradients are for atoms at rest. Vzz is the tensor's principal value of largest size. A coupling is the size of eQVzz/h, for the isotope's tabulated quadrupole moment Q (Stone, IAEA, INDC(NDS)-0833, 2021). A site's number counts its element's sites in the structure's order.", "Spin–orbit coupling is left out, which can move the gradients at and beside Pt. In our tests it moved some heavy elements' by next to nothing, and Bi's in Bi₂Se₃ by over half.", "We haven't compared a gradient at Pt with measurement, so the known error doesn't cover it."], "caution": "Some of these results are doubtful; see the notes after them.", "structure": {"cell": {"a": 8.838, "b": 3.91, "c": 8.243, "beta": 109.62}, "sites": [["Ti", "4i", 0.3348, 0, 0.7781], ["Pd", "4i", 0.0016, 0, 0.6682], ["Pd", "4i", 0.3323, 0, 0.4452], ["Pd", "4i", 0.3336, 0, 0.1085], ["Pt", "2a", 0, 0, 0]], "relaxed_in": "r²SCAN", "starting_structure": "a calculated one from the Alexandria database"}, "values": {"sites": {"Ti": {"Vzz_1e21_V_per_m2": -0.6, "asymmetry": 0.59, "isotope": "49Ti", "quadrupole_coupling_size_MHz": 3.57, "highest_NQR_line_MHz": 0.737}, "Pd1": {"Vzz_1e21_V_per_m2": -4.34, "asymmetry": 0.61, "isotope": "105Pd", "quadrupole_coupling_size_MHz": 69.2, "highest_NQR_line_MHz": 19.5}, "Pd2": {"Vzz_1e21_V_per_m2": 6.31, "asymmetry": 0.7, "isotope": "105Pd", "quadrupole_coupling_size_MHz": 101, "highest_NQR_line_MHz": 28.0}, "Pd3": {"Vzz_1e21_V_per_m2": 5.27, "asymmetry": 0.32, "isotope": "105Pd", "quadrupole_coupling_size_MHz": 84.1, "highest_NQR_line_MHz": 24.8}, "Pt": {"Vzz_1e21_V_per_m2": -24.9, "asymmetry": 0.06, "Vzz_axis": "at 42° to its shortest bond (to Pd)"}}}, "ground_state": {"method": "r²SCAN", "program": "our DFT code", "energy_above_hull_meV_per_atom": 63, "magnetic_order": "none"}, "notes_on_the_results": {"notes": ["By Löwdin's projections in our DFT code, Pt's d orbitals hold 9.03 electrons, and dxy + dx²−y² − (dxz + dyz)/2 − dz² is −0.06, with z along the axis of Vzz. These counts move charge from anions to cations, so they compare only between sites with like neighbours, and to about 0.03 electron. A positive imbalance makes Vzz more positive, but uneven p orbitals, which aren't counted, often outweigh it.", "The gradient at Pd1, Pd2, Pd3 and Pt is what is left of large parts that cancel. In our repeats of gradients over 0.3 × 10²¹ V/m² that passed our other checks, our DFT code's and VASP's sizes differed by over a quarter at 3 of 36 sites of Pd.", "At Ti, Pd1, Pd2 and Pd3, a coarser mesh of k-points may change the gradient by up to a quarter, or by 0.04 × 10²¹ V/m² where it is small."]}, "run_times": {"this_property": ["Our DFT code, r²SCAN single point with electric field gradients (9 atoms, 3,267 k-points): 1.8 min on 16 vCPUs (Intel Xeon).", "Our DFT code, r²SCAN single point with electric field gradients on a coarser k-mesh as a check (9 atoms, 1,512 k-points): 2.5 min on 4 vCPUs (Intel Xeon).", "Our DFT code, r²SCAN single point (9 atoms, 675 k-points): 20 s on 16 vCPUs (AMD EPYC).", "Together these used 44 vCPU-minutes."]}}